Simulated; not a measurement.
{"formula": "BaMoO3", "space_group": "C222_1", "property": "relaxed structure and formation energy", "method": {"name": "r²SCAN+U (U = 2.7 eV on Mo)", "program": "our DFT code", "known_error": "On oxides and halides with a U in our tests, it missed measured formation enthalpies by 0.03 eV per atom and volumes by 1% on average. Its competing phases and elements may have used one too. Put on one zero, their energies agreed within 0.13 meV per atom in nine of ten, but about one magnetic run in fifty ended in another state."}, "notes": ["A learned potential took the relaxation's first steps, and DFT finished it. No distortion of lower symmetry was looked for, except any that an order of spins or orbitals brings, so the crystal may be unstable against one.", "The hull is built from a list of measured and predicted phases of these elements, in the same method. Most of those were relaxed by a learned potential and then loosely by DFT, which in a few left the potential's cell as it was.", "The energies of the metals with a U, and of O₂, F₂ and Cl₂, each have a shift that is fitted to measured formation enthalpies.", "A label such as Ba1 counts that element's sites, in the structure's order.", "The formation energy is relative to bcc Ba, Mo's fitted energy and O₂'s fitted energy.", "In r²SCAN+U, our DFT code puts Mo₂O₃, of which our lists have no measured sample, 0.2 eV per Mo below a mixture of Mo and MoO₂, with the metal at its fitted energy. VASP, whose U acts on other orbitals, puts it 0.1 eV above. So the energy of a reaction in which trivalent Mo changes its valence is unsure by a few tenths of an eV per Mo, which can bear on the energy above the hull.", "Its gap is called direct or indirect in the zone of the magnetic cell, which is twice as large as the crystal's primitive cell and folds its bands.", "The gap in r²SCAN+U may be too narrow, but a U on Mo or W can also open a gap in a crystal that is really a metal.", "r²SCAN+U can choose the wrong magnetic order, or give one to a crystal that really has none.", "With a U, an order of the d orbitals can distort a crystal far more than it really does."], "caution": "Some of these results are doubtful; see the notes after them.", "values": {"formation_energy_eV_per_atom": -2.568, "energy_above_hull_meV_per_atom": 73, "band_gap_eV": 1.2, "gap_is_direct": false, "least_direct_gap_eV": 1.22, "density_g_per_cm3": 6.48, "volume_Å3_per_atom": 14.42, "magnetic_order": "antiferromagnetic", "kind_of_order_is_decided_in_this_method": true, "net_moment_μB_per_formula_unit": 0.0, "dimensions_of_bonding": 3, "is_polar": false, "nearest_neighbours_Å": {"Mo–O": 1.99, "Ba–O": 2.89}, "neighbours": {"Ba1": "12 O at 2.92 to 3.08 Å [BaO₁₂ cuboctahedron]", "Ba2": "12 O at 2.89 to 2.99 Å [BaO₁₂ anticuboctahedron]", "Mo": "6 O at 1.99 to 2.10 Å [MoO₆ octahedron, angles 82 to 93°]", "O1 and O4": "2 Mo at 1.99 to 2.08 Å (178 to 179° apart) and 4 Ba at 2.91 to 2.99 Å", "O2 and O3": "2 Mo at 2.02 to 2.10 Å (80 to 81° apart) and 4 Ba at 2.89 to 3.08 Å"}, "shortest_distances_of_other_pairs_Å": {"Mo–Mo": 2.64, "Ba–Mo": 3.52}, "lowest_mixture_of_other_formulas": [{"formula": "Ba4Mo3O10", "space_group": "Cmmm", "share_of_atoms": 0.756, "formation_energy_eV_per_atom": -2.675, "structure_is_from": "Alexandria"}, {"formula": "BaMoO4", "space_group": "I4_1/a", "share_of_atoms": 0.133, "formation_energy_eV_per_atom": -2.666, "structure_is_from": "the Materials Project"}, {"formula": "Mo2O3", "space_group": "R-3c", "share_of_atoms": 0.111, "formation_energy_eV_per_atom": -1.926, "structure_is_by_analogy": true}], "energy_above_that_mixture_meV_per_atom": 22}, "measured": ["Measured on BaMoO3 (perovskite type, Pm-3m): density 7.079 g/cm³ (X-ray cell volume).", "Measured on BaMoO3 (cubic perovskite, Pm-3m): density 7.08 g/cm³ (theoretical density).", "Measured on BaMoO3 (Pm-3m): formation enthalpy -2.506 eV/atom (298 K).", "Measured on BaMoO3 (Pm-3m): formation enthalpy -1227 kJ/mol (give or take 0.031, at 298 K, by bomb calorimetry and emf).", "Measured on BaMoO3 (Pm-3m): formation enthalpy -1234 kJ/mol."], "structure": {"cell": {"a": 5.899, "b": 10.099, "c": 9.685}, "sites": [["Ba", "4a", 0.0025, 0, 0], ["Ba", "4b", 0, 0.6729, 0.25], ["Mo", "8c", 0.0001, 0.3361, 0.3862], ["O", "4a", 0.5036, 0, 0], ["O", "4b", 0, 0.182, 0.25], ["O", "8c", 0.2337, 0.4132, 0.2568], ["O", "8c", 0.247, 0.2509, 0.0056]], "relaxed_in": "r²SCAN+U (U = 2.7 eV on Mo)", "before_relaxation": {"source": "a calculated one from the Open Quantum Materials Database", "space_group": "P6_3/mmc", "cell": {"a": 5.827, "c": 9.404}, "sites": [["Ba", "2a", 0, 0, 0], ["Ba", "2c", "1/3", "2/3", 0.25], ["Mo", "4f", "1/3", "2/3", 0.6173], ["O", "6g", 0.5, 0, 0], ["O", "6h", 0.8287, 0.6574, 0.25]]}}, "notes_on_the_results": {"notes": ["The crystal's relaxation began in space group P6_3/mmc with 20 atoms in the primitive cell, and didn't keep that symmetry.", "Through its 12 O, Ba1 shares faces with 8 Ba and 6 Mo, and corners with 6 Ba and 6 Mo. Through its 12 O, Ba2 shares faces with 6 Ba and 8 Mo, and corners with 12 Ba. Through its 6 O, Mo shares faces with 7 Ba and 1 Mo, and corners with 3 Ba and 3 Mo (Mo–O–Mo 178 to 179°).", "The crystal lies 73 meV per atom above another structure of this formula, one built by analogy with a form of SrMoO₃, in space group P4/mmm. That structure has a formation energy of −2.641 eV per atom and 13.6 Å³ per atom, and is listed with 10 atoms in its primitive cell. On its own mesh of k-points, that structure's gap is 0.9 eV in r²SCAN+U (a full calculation may find another magnetic order, and a gap that differs by about 1 eV).", "Another structure of this formula, one from the Materials Project in space group P4/mmm, lies 54 meV per atom below the crystal.", "Occupations of the d shells' natural orbitals, out of 1 for each spin, with U = 2.7 eV on Mo: Mo, majority 0.96, 0.92, 0.37, 0.35, 0.33 and minority 0.33, 0.32, 0.27, 0.24, 0.18.", "The electrons with a U may settle in several states, and this is the lowest that a search found in this cell. The orbitals with a U have less symmetry than the starting structure, and the atoms were free to follow.", "A U works against bonds between atoms of Mo or W, and favours moments in their place: in our tests with r²SCAN, it removed the pairs of MoO₂'s measured structure, and took the real La₂Mo₂O₇ from 9 to 67 meV per atom above the hull. This crystal has such bonds, so its energy above the hull is probably too high. Here such atoms have moments and lie near enough to bond, so those moments, the structure and any gap may be false."]}, "run_times": {"relaxation_and_ground_state": ["The learned potential PET-MAD, first guess at the structure, which DFT may not use (20 atoms): 10 s on 4 vCPUs (Intel Xeon).", "Our DFT code, r²SCAN+U single point, 24 runs: from 14 s (20 atoms, 48 k-points, spin-polarised) to 68 s (20 atoms, 32 k-points, spin-polarised) on 4 vCPUs (AMD EPYC), summing to 16 min.", "Our DFT code, r²SCAN+U single point, 52 runs (spin-polarised): from 15 s (20 atoms, 75 k-points, light settings) to 2.2 min (40 atoms, 54 k-points, light settings) on 16 vCPUs, summing to 31 min.", "Our DFT code, r²SCAN+U search for the lowest filling of the orbitals, 5 runs (spin-polarised, light settings): from 61 s (40 atoms, 6 k-points) to 12 min (20 atoms, 18 k-points) on 4 vCPUs (AMD EPYC), summing to 35 min.", "Our DFT code, r²SCAN+U relaxation, 27 runs (spin-polarised): from 26 s (20 atoms, 60 k-points, 2 steps) to 16 min (40 atoms, 45 k-points, 32 steps) on 16 vCPUs (AMD EPYC), summing to 76 min.", "Our DFT code, r²SCAN+U single point (20 atoms, 32 k-points, spin-polarised): 58 s on 4 vCPUs (AMD EPYC).", "Our DFT code, r²SCAN+U relaxation, unconverged (20 atoms, 60 k-points, spin-polarised, 31 steps): 3.6 min on 16 vCPUs (AMD EPYC).", "Our DFT code, r²SCAN+U single point with band energies, 3 runs (40 atoms, 72 k-points, spin-polarised): from 66 s (bands at 9 k-points) to 2.6 min (bands at 69 k-points) on 16 vCPUs, summing to 5.9 min.", "Together these used 34 vCPU-hours."]}}